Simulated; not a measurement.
{"formula": "Cs2CePuSe4", "space_group": "P2/m", "property": "effective masses", "method": {"name": "r²SCAN+rVV10 without spin–orbit coupling or phonons, as the bare bands' conductivity masses, averaged over each edge's carriers at 300 K", "program": "The DFT code and BoltzTraP2 26.3.1"}, "notes": ["A carrier's mass is the harmonic mean over directions.", "The distance to the next band is the least at one k-point, among the states within 0.1 eV of the edge.", "The masses are averaged over magnetic domains.", "The moments are held in their order, which a real crystal may have lost at 300 K. Another order, even of nearly the same energy, can halve or double a heavy mass.", "Values are capped at 50 mₑ. A heavier mass is only rough, and the interpolation's noise can make it far too light.", "The magnetic cell is 4 times as large as the crystal's primitive cell. That folds the bands, so the next band can be the same one, brought from another wavevector.", "In reality an actinide's 5f bands are much changed by spin–orbit coupling and by correlation, which are left out, so the figures for any edge that is made of them are only a rough guide.", "The remaining notes are on the crystal's structure and ground state.", "r²SCAN leaves the 4f electron of trivalent Ce at the Fermi level, which can make an insulator a metal. A partly filled 4f shell has several states in r²SCAN, and a calculation can end in one that is up to 0.1 eV per atom above the lowest.", "A partly filled 5f shell has several states in r²SCAN, and a calculation can end in one that is up to 0.1 eV per atom above the lowest, with another gap and another ranking of the magnetic orders.", "r²SCAN puts the filled 5f levels of plutonium too high and the empty ones too low, so the real gap may be much wider than r²SCAN's.", "r²SCAN+rVV10 can choose the wrong magnetic order, or give one to a crystal that really has none."], "caution": "Some of these results are doubtful; see the notes after them.", "values": {"electron_mass_mₑ": 39, "electron_masses_by_direction_mₑ": {"at 2° from a": 19, "along b": 48, "at 2° from the normal to the ab plane": "over 50"}, "electron_density_of_states_mass_mₑ": 11, "effective_density_of_conduction_states_at_300_K_per_cm3": 9.7e+20, "distance_to_the_next_conduction_band_of_its_spin_eV": 0.02, "hole_mass_mₑ": "over 50", "hole_masses_by_direction_mₑ": {"at 2° from a": "over 50", "along b": "over 50", "at 2° from the normal to the ab plane": "over 50"}, "hole_density_of_states_mass_mₑ": 21, "effective_density_of_valence_states_at_300_K_per_cm3": 2.4e+21, "distance_to_the_next_valence_band_of_its_spin_eV": 0.02}, "structure": {"cell": {"a": 7.589, "b": 4.364, "c": 8.673, "beta": 106.98}, "sites": [["Cs", "1a", 0, 0, 0], ["Cs", "1e", 0.5, 0.5, 0], ["Ce", "1f", 0, 0.5, 0.5], ["Pu", "1g", 0.5, 0, 0.5], ["Se", "2m", 0.2336, 0, 0.691], ["Se", "2n", 0.2738, 0.5, 0.3114]], "relaxed_in": "r²SCAN+rVV10", "starting_structure": "a calculated one from the Alexandria database"}, "ground_state": {"method": "r²SCAN+rVV10", "program": "dft", "energy_above_hull_meV_per_atom": 2, "magnetic_order": "antiferromagnetic"}, "notes_on_the_results": {"notes": ["Electrons: 19.2 mₑ at 2° from a, 48.4 along b and 210 at 2° from the normal to the ab plane, with a harmonic mean of 38.7. Their density-of-states mass, with all bands and valleys, is 11.5 mₑ. At the edge's own wavevector, the next band of its spin lies 0.09 eV higher. Among the states within 0.1 eV of the edge, that vertical distance falls to about 0.02 eV.", "Holes: 1500 mₑ at 2° from a, 3400 along b and 3600 at 2° from the normal to the ab plane, with a harmonic mean of 2400. Their density-of-states mass, with all bands and valleys, is 20.7 mₑ. At the edge's own wavevector, the next band of its spin lies 0.03 eV lower. Among the states within 0.1 eV of the edge, that vertical distance falls to about 0.02 eV.", "The gap of these bands, 0.40 eV, is well under HSE06's, 2.45, so their edges may be other states than the real ones, or have other shapes.", "The conduction band may be cerium's 4f, which r²SCAN misplaces.", "The remaining notes are on the crystal's structure and ground state.", "The ground state's moments on plutonium are the spins alone, without the orbital moments that spin–orbit coupling brings. The real moments on plutonium, and their order, may be quite different, or they may vanish.", "The ground state's band edges weren't searched for again with spin–orbit coupling, so its gap with that may be too wide."], "on_the_method": {"known_error": "We have no test on magnets or on bands as narrow as its electrons' and holes', whose masses depend strongly on the functional, and whose real carriers often hop as small polarons."}}, "run_times": {"this_property": ["r²SCAN+rVV10 single point with band energies, with its SCF unconverged, 4 runs (32 atoms, 40 k-points, spin-polarised): from 9.8 min to 26 min (both of those: bands at 320 k-points) on 16 vCPUs, summing to 78 min.", "r²SCAN+rVV10 single point with band energies, 4 runs (32 atoms, 40 k-points, spin-polarised): from 11 min (bands at 26 k-points) to 50 min (bands at 320 k-points) on 16 vCPUs, summing to 1.9 h.", "BoltzTraP2, band interpolation and Boltzmann transport (32 atoms, 12 bands, 47 irreducible k-points): 2 s on 4 vCPUs (AMD EPYC).", "Together these used 52 vCPU-hours."]}}